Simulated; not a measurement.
{"guest": "S", "face": "CsCl-type RuSi(110)", "about": "S in place of Si, from the face inwards. That bears on whether it gathers at the face of a growing film of RuSi, or is buried in it. The face was cut from the crystal with a = 2.93 Å, with Ru and Si outermost.", "method": "Plane-wave PAW DFT in VASP 6.6.1, with its usual datasets at 450 eV. rev-vdW-DF2 made the structures, from the proposals of the learned potential PET-MAD. RPBE, BEEF-vdW and r²SCAN+rVV10 are single points on those, with all lengths scaled to each one's own lattice. The face is an ideal one, in a small cell with no other defect, and energies are electronic unless they say otherwise. The slab is Ru36Si36, 10.4 Å thick with its lowest 24 atoms held, in a cell of 0.73 nm² by 23.9 Å. Its k-mesh is 3×3 for structures and 4×4 shifted for energies, which are extrapolated from a Gaussian smearing of 0.2 eV, and have a dipole correction. The slab's runs have no spin, and each state was tested for a magnet from one start in rev-vdW-DF2. Against rev-vdW-DF2's, lengths are +0.6% in RPBE, +0.3% in BEEF-vdW, -0.6% in r²SCAN+rVV10. The guest is counted from H2S less H2, in the gas, and the atom that it replaces from solid Si, which needn't be in equilibrium with this compound.", "search": "One Si atom was replaced in each of 3 of its planes. At each site, PET-MAD relaxed 32 starts up to 1.5 Å off the site, and DFT the lowest one or two that stayed within 2.4 Å of it and left the other atoms on theirs. Any structure in which whole planes of the film had slid was set aside, even if lower, since these values are for the unfaulted film. The guest may be lower between the atoms, on top of the face, or where a neighbour has filled the site, none of which is sought here, and nor is any barrier.", "known_errors": ["Our check against measurements, mostly quoted ones, had only lone atoms in pure metals, with no halogen and only two on a lattice site. It added the interstitials' zero-point energies. For the deepest H's energy against the enthalpy of solution in the bulk, in 14 cases (H), rev-vdW-DF2 was off by a mean 0.11 eV (24% of their mean size), and by 21% in the changes between them, which met our mark. The first figure is 42% in RPBE, 52% in BEEF-vdW and 23% in r²SCAN+rVV10. For the face's state against the deepest, beside the enthalpy of segregation, in 15 cases (C, S, Si and H), rev-vdW-DF2 was off by a mean 0.29 eV (23% of their mean size), and by 56% in the changes between them, which missed our mark. The first figure is 25% in RPBE, 25% in BEEF-vdW and 30% in r²SCAN+rVV10. Those on a lattice site were off by 0.70 eV (50%) and 0.75 eV (79%), against measurements that we had marked beforehand as weak.", "In random samples, the differences between a case's states and tops moved by a mean 0.01 eV (1% of their mean size) and at most 0.10 eV, in 174 cases, with two more k-points each way in rev-vdW-DF2. Lone atoms' formation energies then moved by a mean 0.01 eV (1% of their mean size) and at most 0.14 eV, in 171 cases. The Bader charges' grid wasn't tested.", "Our DFT code, a second code with its own datasets, differed on the energies between states and tops by a mean 0.02 eV (1% of their mean size) and at most 0.14 eV, in 122 cases, and in r²SCAN+rVV10 by a mean 0.02 eV (1% of their mean size) and at most 0.15 eV, in 122 cases. It didn't repeat the formation energies.", "On lattice sites, a larger slab moved those differences in rev-vdW-DF2 by a mean 0.11 eV (13% of their mean size) and at most 0.53 eV, in 18 cases, and the formation energies by a mean 0.09 eV (5% of their mean size) and at most 0.59 eV, in 20 cases.", "Between the atoms, a larger slab moved those differences in rev-vdW-DF2 by a mean 0.08 eV (4% of their mean size) and at most 0.37 eV, in 9 cases, and the formation energies by a mean 0.05 eV (4% of their mean size) and at most 0.20 eV, in 9 cases.", "With three times the starts, on the same potential, 1 of 119 states and 1 of 15 tops were new or over 0.05 eV lower."], "sites": [{"site_under_the_outermost_atoms_Å": 0.0, "the_guest_lies": "beside or over the vacancy, rather than in it", "formation_energy_eV": {"rev-vdW-DF2": 0.43, "RPBE": 0.8, "BEEF-vdW": 0.45, "r²SCAN+rVV10": 0.45, "range": "0.37 eV, 69% of their mean size", "signs": "agree"}, "energy_over_that_at_4.2_Å_eV": {"rev-vdW-DF2": -1.42, "RPBE": -1.76, "BEEF-vdW": -1.79, "r²SCAN+rVV10": -1.99, "range": "0.57 eV, 33% of their mean size", "signs": "agree"}, "in_rev-vdW-DF2": {"move_off_the_site_Å": 1.36, "height_over_the_clean_face's_outermost_atoms_Å": 1.0, "nearest_neighbours_Å": {"Si": [2.3], "Ru": [2.43, 2.43]}, "bader_charge_e": -0.68, "largest_move_of_a_film_atom_Å": 0.14, "it_and_its_neighbours_Å": "S 0.00 0.00 1.00; Si 0.69 -1.92 -0.06; Ru 2.12 0.19 -0.19; Ru -1.76 -1.19 -0.18"}}, {"site_under_the_outermost_atoms_Å": 2.1, "the_guest_lies": "in the site", "formation_energy_eV": {"rev-vdW-DF2": 1.63, "RPBE": 2.35, "BEEF-vdW": 2.03, "r²SCAN+rVV10": 2.19, "range": "0.72 eV, 35% of their mean size", "signs": "agree"}, "energy_over_that_at_4.2_Å_eV": {"rev-vdW-DF2": -0.22, "RPBE": -0.21, "BEEF-vdW": -0.21, "r²SCAN+rVV10": -0.25, "range": "0.04 eV, 18% of their mean size", "signs": "agree"}, "in_rev-vdW-DF2": {"move_off_the_site_Å": 0.22, "height_over_the_clean_face's_outermost_atoms_Å": -1.88, "nearest_neighbours_Å": {"Ru": [2.27, 2.27, 2.54, 2.54, 2.57, 2.57]}, "bader_charge_e": -0.33, "largest_move_of_a_film_atom_Å": 0.14, "it_and_its_neighbours_Å": "S 0.00 0.00 -1.88; Ru 0.50 -1.38 -0.15; Ru -0.47 1.39 -0.15; Ru -1.44 -2.07 -2.19; Ru -2.42 0.71 -2.19; Ru 2.45 -0.69 -2.19; Ru 1.47 2.08 -2.19"}}, {"site_under_the_outermost_atoms_Å": 4.2, "the_guest_lies": "in the site", "formation_energy_eV": {"rev-vdW-DF2": 1.85, "RPBE": 2.56, "BEEF-vdW": 2.24, "r²SCAN+rVV10": 2.44, "range": "0.71 eV, 31% of their mean size", "signs": "agree"}, "in_rev-vdW-DF2": {"move_off_the_site_Å": 0.13, "height_over_the_clean_face's_outermost_atoms_Å": -4.08, "nearest_neighbours_Å": {"Ru": [2.35, 2.35, 2.53, 2.54, 2.55, 2.55, 2.69, 2.69]}, "bader_charge_e": -0.35, "largest_move_of_a_film_atom_Å": 0.07, "it_and_its_neighbours_Å": "S 0.00 0.00 -4.08; Ru -0.49 1.36 -2.23; Ru 0.48 -1.37 -2.23; Ru 1.45 2.07 -4.24; Ru 2.44 -0.69 -4.24; Ru -1.47 -2.08 -4.24; Ru -2.45 0.69 -4.24; Ru -0.50 1.39 -6.33; Ru 0.49 -1.40 -6.33"}}], "run_times": ["rev-vdW-DF2 single points on a crystal at several volumes in VASP, 2 runs (2 atoms): 370 to 395 s each on 16 vCPUs (AMD EPYC).", "RPBE single points on a crystal at several volumes in VASP, 2 runs (2 atoms): 23 to 31 s each on 16 vCPUs (AMD EPYC).", "BEEF-vdW single points on a crystal at several volumes in VASP, 2 runs (2 atoms): 395 to 431 s each on 16 vCPUs (AMD EPYC).", "r²SCAN+rVV10 single points on a crystal at several volumes in VASP, 2 runs (2 atoms): 89 to 367 s each on 16 vCPUs (AMD EPYC).", "a search with the learned potential PET-MAD, 4 runs (72 atoms): 60 to 80 s each on 16 vCPUs (AMD EPYC).", "rev-vdW-DF2 relaxation of a slab in VASP, with the learned potential PET-MAD choosing the steps, 6 runs (72 atoms): 698 to 1,193 s each on 16 vCPUs (AMD EPYC, Intel Xeon).", "rev-vdW-DF2 single point on a slab in VASP, with Bader's charges by critic2, 5 runs (72 atoms): 645 to 840 s each on 16 vCPUs (AMD EPYC, Intel Xeon).", "RPBE, BEEF-vdW and r²SCAN+rVV10 single points on a slab in VASP, 4 runs (72 atoms): 2,927 to 4,712 s each on 16 vCPUs (AMD EPYC, Intel Xeon).", "rev-vdW-DF2 test for spin in VASP, 4 runs (72 atoms): 1,820 to 5,641 s each on 16 vCPUs (AMD EPYC).", "rev-vdW-DF2 relaxation of a molecule, and its single points in four functionals, in VASP, 2 runs (2 to 3 atoms): 132 to 206 s each on 16 vCPUs (AMD EPYC)."]}